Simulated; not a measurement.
{"formula": "Ca3Au9In2", "space_group": "Immm", "property": "Mössbauer parameters", "of": {"nucleus": "197Au"}, "method": {"name": "r²SCAN", "program": "dft", "known_error": "Those of linear gold(I) were 11 to 38% too small, and those of square-planar gold(III) up to 1.9 mm/s off, most of all where the measured one is near zero."}, "notes": ["Spin–orbit coupling is left out, which can move the gradients at and beside Au and In. In our tests it moved some heavy elements' by next to nothing, and Bi's in Bi₂Se₃ by over half.", "The line was fitted to shifts from −1.47 to +2.45 mm/s, so one outside that range may be further off."], "caution": "Some of these results are doubtful; see the notes after them.", "structure": {"cell": {"a": 4.233, "b": 10.613, "c": 13.453}, "sites": [["Ca", "2a", 0, 0, 0], ["Ca", "4i", 0, 0, 0.2904], ["Au", "2d", 0.5, 0, 0.5], ["Au", "8l", 0, 0.2995, 0.1463], ["Au", "8l", 0, 0.3735, 0.3502], ["In", "4h", 0, 0.1885, 0.5]], "relaxed_in": "r²SCAN", "starting_structure": "a calculated one from the Alexandria database"}, "values": {"sites": {"Au1": {"isomer_shift_mm_per_s": null, "quadrupole_splitting_mm_per_s": 0.86, "Vzz_1e21_V_per_m2": 8.11, "asymmetry": 0.09, "Vzz_axis": "along a"}, "Au2": {"isomer_shift_mm_per_s": null, "quadrupole_splitting_mm_per_s": 0.9, "Vzz_1e21_V_per_m2": 8.47, "asymmetry": 0.13, "Vzz_axis": "at 63° to its shortest bond (to Au)"}, "Au3": {"isomer_shift_mm_per_s": null, "quadrupole_splitting_mm_per_s": -2.58, "Vzz_1e21_V_per_m2": -24.1, "asymmetry": 0.22, "Vzz_axis": "towards a neighbouring Au"}}}, "ground_state": {"method": "r²SCAN", "program": "dft", "energy_above_hull_meV_per_atom": 39, "magnetic_order": "none"}, "notes_on_the_results": {"notes": ["The parameters are for atoms at rest. Velocities are for the γ ray of 77.3 keV. The splitting has the sign of eQVzz, for the ground level's tabulated quadrupole moment Q of +547 mb (Stone, IAEA, INDC(NDS)-0833, 2021). A site's number counts its element's sites in the structure's order.", "At Au1 the isomer shift comes out as +2.09 mm/s.", "At Au1, a coarser mesh of k-points changes the quadrupole splitting by 0.14 mm/s.", "At Au2 the isomer shift comes out as +3.28 mm/s.", "At Au3 the isomer shift comes out as +3.73 mm/s.", "By Löwdin's projections in the DFT code, Au1's d orbitals hold 9.69 electrons, and dxy + dx²−y² − (dxz + dyz)/2 − dz² is +0.02, with z along the axis of Vzz; Au2's d orbitals hold 9.73 electrons, and dxy + dx²−y² − (dxz + dyz)/2 − dz² is −0.02, with z along the axis of Vzz; Au3's d orbitals hold 9.71 electrons, and dxy + dx²−y² − (dxz + dyz)/2 − dz² is +0.02, with z along the axis of Vzz. These counts move charge from anions to cations, so they compare only between sites with like neighbours, and to about 0.03 electron. A positive imbalance makes Vzz more positive, but uneven p orbitals, which aren't counted, often outweigh it.", "The isomer shift is against a source in Pt, from the density at the nucleus by a straight line that is fitted to the measured shifts of 12 sites. It misses those by nearly a fifth of their range, so the shift isn't given as a value."]}, "run_times": {"this_property": ["r²SCAN single point with electric field gradients (14 atoms, 648 k-points): 89 s on 4 vCPUs (Intel Xeon).", "r²SCAN single point with electric field gradients on a coarser k-mesh as a check (14 atoms, 288 k-points): 32 s on 4 vCPUs (Intel Xeon).", "r²SCAN single point (14 atoms, 288 k-points): 15 s on 16 vCPUs (AMD EPYC).", "Together these used 12 vCPU-minutes."]}}